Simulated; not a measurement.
{"formula": "Sr2CuUS5", "space_group": "Cmc2_1", "property": "band gap", "method": {"name": "HSE06, without phonons or spin–orbit coupling", "program": "dft", "known_error": "We have no test on such magnets, and in our tests on four magnetic dioxides of actinides HSE06 missed the measured gap by 0.3 eV on average."}, "notes": ["Whether the gap is direct is judged in the zone of the magnetic cell, which is twice as large as the crystal's primitive cell and folds its bands.", "HSE06 with spin–orbit coupling isn't set up here for magnets.", "Spin–orbit coupling, which is left out, splits a partly filled f shell, and may change this gap markedly.", "The remaining notes are on the crystal's structure and ground state.", "A partly filled 5f shell has several states in r²SCAN, and a calculation can end in one that is up to 0.1 eV per atom above the lowest, with another gap and another ranking of the magnetic orders.", "The ground state's moments on uranium are the spins alone, without the orbital moments that spin–orbit coupling brings. The real moments on uranium, and their order, may be quite different, or they may vanish.", "r²SCAN puts the filled 5f levels of uranium too high and the empty ones too low, so the real gap may be much wider than r²SCAN's.", "The ground state's band edges weren't searched for again with spin–orbit coupling, so its gap with that may be too wide. The ground state's two gaps alone don't show whether spin–orbit coupling has inverted the bands.", "r²SCAN can choose the wrong magnetic order, or give one to a crystal that really has none."], "structure": {"cell": {"a": 4.028, "b": 17.028, "c": 12.413}, "sites": [["Sr", "4a", 0, 0.1062, 0], ["Sr", "4a", 0, 0.1138, 0.3548], ["Cu", "4a", 0, 0.4332, 0.2596], ["U", "4a", 0, 0.1997, 0.6658], ["S", "4a", 0, 0.0511, 0.6651], ["S", "4a", 0, 0.2938, 0.0216], ["S", "4a", 0, 0.3013, 0.31], ["S", "4a", 0, 0.352, 0.6749], ["S", "4a", 0, 0.5006, 0.417]], "relaxed_in": "r²SCAN", "starting_structure": "a calculated one from the Alexandria database"}, "values": {"band_gap_eV": 1.03, "gap_type": "indirect", "least_direct_gap_eV": 1.16, "band_gap_with_spin_orbit_eV": null}, "ground_state": {"method": "r²SCAN", "program": "dft", "energy_above_hull_meV_per_atom": 0, "band_gap_eV": 0.18, "band_gap_with_spin_orbit_eV": 0.11, "magnetic_order": "antiferromagnetic"}, "run_times": {"this_property": ["HSE06 single point with band energies, 2 runs (36 atoms, 8 k-points, bands at 5 k-points, spin-polarised): 14 to 29 min each on 32 vCPUs.", "PBEsol+U single point (36 atoms, 4 k-points, spin-polarised): 4.0 min on 16 vCPUs (Intel Xeon).", "PBEsol+U single point (36 atoms, 4 k-points, spin-polarised): 32 s on 4 vCPUs (Intel Xeon).", "PBEsol+U search for the lowest filling of the orbitals (36 atoms, 4 k-points, spin-polarised, light settings): 3.5 min on 4 vCPUs (Intel Xeon).", "Together these used 24 vCPU-hours."]}}